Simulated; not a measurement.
{"formula": "BaCoSn3", "space_group": "I4mm", "property": "plasma frequency and Fermi velocity", "method": {"name": "r²SCAN", "program": "The DFT code and BoltzTraP2 26.3.1", "known_error": "In our tests on 28 metals, its plasma frequencies missed the measured ones by 13% in the median and were mostly too high, most of all in the magnets Fe and FeSn, at 1.7 and 2.6 times the measured."}, "notes": ["BoltzTraP2 interpolated the bands from 374 irreducible k-points. The sums over the Fermi surface are at 300 K, without spin–orbit coupling, averaged over magnetic domains. The plasma frequency is Drude's, unscreened. All electrons are taken to have one mean free path λ, which isn't calculated. Correlations that make electrons heavier are left out.", "These are the figures of the magnetic order that is given, and can change much with that order.", "The remaining notes are on the crystal's structure and ground state.", "r²SCAN puts the magnetic metals Cr, Fe and Co too low in energy beside many of their compounds, so one that has been made can seem unstable, most of all where that element is among its competing phases. r²SCAN puts grey tin, the reference for Sn, about 0.1 eV per atom too far below white tin, the metal (against the real difference in Mehl et al., arXiv:2010.07168). So a metal's formation energy can be about 0.1 eV too high for each Sn atom, as our fit to measured intermetallics also finds, with a wide scatter. That changes its energy above the hull only where elemental Sn is a competing phase."], "caution": "The crystal's structure or ground state is in some doubt; see the notes after the results.", "values": {"plasma_frequency_eV": 2.35, "rms_fermi_velocity_1e5_m_per_s": 3.59, "resistivity_times_mean_free_path_1e-16_ohm_m2": 34.8, "lowest_plasma_frequency_eV": 2.03, "highest_plasma_frequency_eV": 2.88, "resistivity_times_mean_free_path_along_best_axis_1e-16_ohm_m2": 24.9, "resistivity_times_mean_free_path_along_worst_axis_1e-16_ohm_m2": 43.4}, "structure": {"cell": {"a": 4.813, "c": 10.979}, "sites": [["Ba", "2a", 0, 0, 0], ["Co", "2a", 0, 0, 0.3383], ["Sn", "2a", 0, 0, 0.5657], ["Sn", "4b", 0, 0.5, 0.2518]], "relaxed_in": "r²SCAN", "starting_structure": "a calculated one from the Alexandria database"}, "ground_state": {"method": "r²SCAN", "program": "dft", "energy_above_hull_meV_per_atom": 85, "magnetic_order": "antiferromagnetic"}, "notes_on_the_results": {"notes": ["The plasma frequency is 2.03 eV in the ab plane and 2.88 along c, with a root mean square of 2.35. On their own k-mesh, these sums have 0.42 states per eV and atom at the Fermi level.", "The resistivity times λ is 43.4 × 10⁻¹⁶ Ω m² in the ab plane and 24.9 along c, with a harmonic mean of 34.8.", "The remaining notes are on the crystal's structure and ground state.", "Only some starts reach its moments, and DFT often gives such a metal moments that the real one lacks, so this one's may not be real."]}, "run_times": {"this_property": ["r²SCAN single point with band energies, 5 runs (10 atoms, 432 k-points, spin-polarised): from 31 s (bands at 60 k-points) to 87 s (bands at 320 k-points) on 16 vCPUs (AMD EPYC), summing to 4.8 min.", "BoltzTraP2, band interpolation and Boltzmann transport, 3 runs (10 atoms): from 5 s (10 bands, 60 irreducible k-points) to 7 s (14 bands, 374 irreducible k-points) on 4 vCPUs (Intel Xeon), summing to 17 s.", "Together these used 78 vCPU-minutes."]}}